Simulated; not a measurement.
{"formula": "Ag6In2Sn", "space_group": "P-1", "property": "Mössbauer parameters", "of": {"nucleus": "119Sn"}, "method": {"name": "r²SCAN", "program": "dft", "known_error": "In our tests its isomer shifts missed 27 measured ones by 0.12 mm/s on average, and its splittings were typically a quarter off, and too large for tin(II)."}, "notes": ["The parameters are for atoms at rest. Velocities are for the γ ray of 23.87 keV. The splitting has the sign of eQVzz, for the excited level's tabulated quadrupole moment Q of −132 mb (Stone, IAEA, INDC(NDS)-0833, 2021).", "The isomer shift is against CaSnO₃ or SnO₂, from the density at the nucleus by a straight line that is fitted to the measured shifts of 27 sites. How well it ranks similar crystals hasn't been tested.", "Spin–orbit coupling is left out, which can move the gradients at and beside In and Sn. In our tests it moved some heavy elements' by next to nothing, and Bi's in Bi₂Se₃ by over half.", "The remaining notes are on the crystal's structure and ground state.", "r²SCAN puts grey tin, the reference for Sn, about 0.1 eV per atom too far below white tin, the metal (against the real difference in Mehl et al., arXiv:2010.07168). So a metal's formation energy can be about 0.1 eV too high for each Sn atom, as our fit to measured intermetallics also finds, with a wide scatter. That changes its energy above the hull only where elemental Sn is a competing phase."], "values": {"sites": {"Sn": {"isomer_shift_mm_per_s": 2.3, "quadrupole_splitting_mm_per_s": -0.44, "Vzz_1e21_V_per_m2": 5.26, "asymmetry": 0.32, "Vzz_axis": "at 67° to its shortest bond (to Ag)"}}}, "structure": {"cell": {"a": 5.208, "b": 7.822, "c": 9.235, "alpha": 72.54, "beta": 74.52, "gamma": 89.08}, "sites": [["Ag", "2i", 0.0053, 0.0848, 0.332], ["Ag", "2i", 0.1063, 0.8578, 0.1132], ["Ag", "2i", 0.2224, 0.4778, 0.2243], ["Ag", "2i", 0.3271, 0.2433, 0.0029], ["Ag", "2i", 0.3391, 0.419, 0.6631], ["Ag", "2i", 0.4379, 0.1883, 0.4475], ["In", "2i", 0.1019, 0.6983, 0.4495], ["In", "2i", 0.4387, 0.0358, 0.7804], ["Sn", "2i", 0.2348, 0.6375, 0.883]], "relaxed_in": "r²SCAN", "starting_structure": "a calculated one from the Alexandria database"}, "ground_state": {"method": "r²SCAN", "program": "dft", "energy_above_hull_meV_per_atom": 42, "magnetic_order": "none"}, "notes_on_the_results": {"notes": ["By Löwdin's projections, Sn's valence shell holds 1.62 s and 3.05 p electrons, of which the p orbital along the axis of Vzz holds 0.90 electrons, and the two across it 1.07 each on average. These counts move charge from anions to cations, so they compare only between sites with like neighbours, and to about 0.03 electron. In our tests an imbalance of under 0.2 electron followed the gradient poorly. In a few test crystals an s electron was worth about +3.6 mm/s of shift, and a p electron −0.4."]}, "run_times": {"this_property": ["r²SCAN single point with electric field gradients, 2 runs (18 atoms): 55 s (300 k-points) and 2.0 min (588 k-points) on 16 vCPUs (Intel Xeon).", "r²SCAN single point (18 atoms, 300 k-points): 50 s on 16 vCPUs (AMD EPYC).", "Together these used 60 vCPU-minutes."]}}